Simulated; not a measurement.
{"material": "amorphous SiO₂/largely crystalline HfO₂ with an oxide layer of 75% Al and 25% Po", "family": "dipole layers between amorphous silica and largely crystalline hafnia", "design": {"dopant": "Po", "codopant": "Al", "share": 75}, "added_cations_1e14_per_cm2": {"Al": 5.44, "Po": 1.81}, "method": "Learned potentials made this structure. NEP89 quenched the two films, and PET-MAD relaxed them, and then, with every mass set to 25 u, melted the middle of the stack at 5000 K, held it at 3200 K for 4.5 ps, cooled it to 1400 K in 9 ps and then to 100 K, and relaxed it. r²SCAN at 500 eV (PAW, Γ point, dipole correction) then relaxed it for up to 12 steps, towards 0.12 eV/Å. Atoms tagged 0 stayed where the potentials put them, and those tagged 2 moved as one body. The undoped stacks' and crystalline oxides' values were calculated beforehand in the DFT code, with the same PAW files. A threshold shift is the vacuum step of a blank, which is the same stack with a layer of HfO₂, less this stack's.", "check_against_measurements": "This method missed its check: for six elements, differences between mean shifts were 0.32 V off, where 0.25 was allowed and predicting no change gives 0.44. That supports a large change's direction, and not its size. The other quantities are unchecked. Measured with Al alone, in other stacks: +40 mV for each 10¹⁴/cm² (Suarez-Segovia et al., IEEE Electron Device Letters), and +0.12 V for 0.56 nm of its oxide (Zheng et al., IEEE Transactions on Electron Devices, 2022). No measured shift was compared for Po.", "limits": "There is no silicon channel, gate metal or fixed charge, and the layer was put at the interface by hand. The potentials have no explicit long-range electrostatics. PET-MAD's energies favour large dipoles more than r²SCAN's do, so it probably exaggerates differences between layers. The slab's free faces can set its gap. The melt's height is fixed by an assumed volume for each oxide, which the added thickness mostly repeats.", "note": "This is one small glass. Its step scatters from glass to glass by 0.6 to 1.2 V, depending on the layer, so only the mean of many is a prediction. A state's shares are as the DFT code divides it among the atoms, and another division would give other shares.", "zero_of_the_shifts": "The blank only adds HfO₂ to HfO₂, which should shift nothing, yet its vacuum step lies 0.26 ± 0.05 V from that of the stack with no layer, for an unknown cause. So the zero of these shifts is unsure by about that much, and those from the blank were mostly more negative than the measured ones.", "threshold_shift_of_all_cells_V": {"mean": -0.368, "standard_error": 0.079, "cells": 126, "mean_from_the_stack_with_no_layer": -0.106}, "r2SCAN": {"vacuum_step_hafnia_less_silica_eV": -2.025, "slab_gap_eV": 3.343, "highest_filled_state_shares": {"Si": 0.0, "O": 0.94, "Hf": 0.02, "Al": 0.01, "Po": 0.03}, "lowest_empty_state_shares": {"Si": 0.0, "O": 0.45, "Hf": 0.11, "Al": 0.0, "Po": 0.43}, "threshold_shift_V": -0.057, "largest_force_left_eV_per_angstrom": 0.094, "dopants": {"Al": {"effective_coordination_number": 4.25, "oxygen_bond_angstrom": 1.798, "share_of_its_oxygens_on_Si": 0.36, "share_of_its_oxygens_on_Hf": 0.56}, "Po": {"effective_coordination_number": 3.19, "oxygen_bond_angstrom": 2.047, "share_of_its_oxygens_on_Si": 0.0, "share_of_its_oxygens_on_Hf": 0.71}}, "Si_O_Si_bridges": 43, "oxygens_on_one_Si": 10, "O_O_bonds": 0}, "structure_from_the_learned_potentials": {"cell_angstrom": [10.5, 10.5, 29.0], "elements": "Si Si Si O O Si O Si O O O O O Si O Si O Si O O O Si O O Si O O O O O Si Si Si O Si Si O Si O O O O Si O Si O O O O O Si Si O O O Si Si O O O Si O O Si O O O O O O O O Hf O O O Hf O O O O O O O O O O O Hf Hf O O O O Hf O Hf Hf Hf Hf Hf O O O O Hf O Hf O Hf Hf O O O O Hf O O Hf O Hf Hf Hf O O Hf Hf O Hf Hf O O O O Hf O O O O O O O O O O O O Al O O O Al O O Al Al Po Al O O Po O O O Al", "tags": "100000100111101010100010000011111100110000011010001111111110111101101000122212212212222111111221112121211212122211211122211221112212212111221221111111111111111111111", "positions_angstrom": [[3.735, 6.393, 12.3], [4.351, 6.326, 8.989], [2.448, 8.462, 8.141], [2.838, 4.144, 6.3], [7.627, 9.33, 5.443], [5.653, 1.527, 7.89], [5.108, 0.847, 9.222], [7.677, 0.293, 6.137], [6.146, 0.677, 6.571], [1.242, 5.348, 14.964], [10.161, 7.081, 13.914], [3.972, 6.235, 10.66], [4.703, 7.663, 12.727], [7.079, 5.138, 6.243], [8.455, 0.448, 12.233], [1.261, 4.443, 6.55], [0.423, 4.775, 12.592], [0.442, 7.311, 6.491], [4.889, 9.277, 10.704], [1.574, 8.473, 6.757], [0.241, 3.421, 5.749], [9.214, 2.897, 6.066], [9.299, 2.913, 11.851], [8.537, 1.519, 5.406], [8.112, 7.9, 6.073], [5.745, 7.101, 8.831], [7.882, 7.853, 7.694], [10.353, 6.924, 7.942], [9.871, 4.783, 10.059], [0.543, 0.893, 11.802], [0.899, 8.096, 10.679], [9.533, 1.365, 11.414], [4.242, 4.449, 14.775], [1.186, 6.511, 10.196], [7.291, 6.694, 8.683], [4.309, 4.074, 6.979], [7.269, 8.401, 11.99], [7.689, 9.78, 12.987], [3.362, 9.729, 8.488], [4.557, 2.524, 7.291], [8.149, 4.062, 5.681], [8.451, 0.153, 7.555], [8.473, 1.536, 8.423], [9.918, 8.136, 11.273], [4.025, 10.356, 9.82], [7.405, 5.312, 7.835], [1.299, 8.765, 9.266], [3.285, 7.091, 8.055], [7.002, 2.208, 8.493], [9.685, 7.836, 5.638], [5.585, 8.815, 12.064], [9.602, 4.507, 11.656], [7.993, 6.658, 10.038], [2.19, 6.634, 12.792], [8.518, 5.528, 12.26], [1.95, 6.156, 16.197], [1.994, 0.129, 11.982], [9.154, 1.208, 9.855], [2.781, 2.948, 17.862], [4.376, 4.826, 8.414], [0.837, 6.033, 13.534], [4.253, 5.236, 13.341], [2.748, 0.481, 13.372], [0.32, 5.68, 9.062], [0.984, 4.418, 8.17], [2.966, 0.619, 10.756], [1.786, 9.017, 11.746], [9.368, 2.627, 7.663], [6.0, 5.529, 17.645], [7.318, 6.586, 5.508], [1.026, 5.926, 5.913], [5.529, 4.662, 6.053], [1.362, 9.783, 19.543], [3.813, 6.373, 21.771], [6.3, 1.127, 23.53], [3.813, 9.873, 21.773], [6.521, 2.832, 19.503], [6.343, 6.374, 21.573], [1.096, 6.369, 21.594], [5.196, 4.591, 19.884], [6.3, 4.625, 23.528], [3.501, 1.119, 23.591], [5.147, 1.142, 19.885], [8.74, 8.121, 23.594], [1.055, 4.62, 23.55], [6.3, 8.13, 23.523], [9.07, 2.866, 21.779], [5.31, 2.679, 17.759], [6.577, 9.957, 19.442], [1.341, 9.658, 16.315], [8.597, 6.527, 18.731], [0.027, 4.543, 19.828], [5.368, 8.092, 19.842], [6.342, 9.88, 21.569], [2.352, 6.37, 23.174], [7.411, 0.488, 17.177], [1.665, 6.403, 19.523], [9.119, 4.571, 18.295], [10.188, 1.118, 22.074], [9.077, 0.991, 18.442], [7.593, 9.871, 23.158], [1.114, 5.798, 17.567], [1.097, 9.871, 21.593], [8.62, 9.617, 19.156], [2.57, 4.535, 19.761], [2.352, 2.869, 23.174], [7.958, 2.815, 17.981], [10.185, 4.618, 22.076], [7.69, 4.536, 19.752], [7.593, 6.371, 23.161], [2.352, 9.87, 23.174], [9.069, 9.869, 21.777], [0.118, 8.013, 19.558], [0.254, 0.648, 15.325], [6.345, 2.869, 21.571], [1.372, 2.9, 19.416], [7.092, 8.259, 17.985], [7.672, 1.204, 19.904], [7.593, 2.868, 23.16], [3.5, 8.12, 23.59], [4.931, 4.623, 22.054], [4.014, 4.581, 18.198], [6.648, 6.327, 19.356], [1.097, 2.865, 21.592], [3.816, 2.872, 21.775], [6.724, 2.136, 16.218], [3.756, 1.086, 18.017], [2.854, 0.648, 16.144], [4.93, 8.124, 22.052], [4.932, 1.123, 22.054], [8.394, 9.244, 14.289], [1.056, 8.122, 23.551], [8.739, 4.618, 23.592], [4.622, 7.84, 16.78], [10.186, 8.121, 22.076], [5.337, 1.148, 15.268], [10.444, 1.264, 19.973], [3.449, 6.49, 18.472], [1.056, 1.122, 23.551], [8.742, 1.117, 23.592], [0.284, 10.337, 17.87], [9.07, 6.37, 21.782], [3.499, 4.622, 23.589], [8.548, 4.876, 16.405], [9.779, 8.294, 16.589], [8.46, 2.273, 15.178], [3.501, 3.048, 14.606], [9.175, 8.158, 18.276], [5.115, 9.997, 17.985], [10.439, 2.742, 17.651], [5.82, 4.282, 15.312], [3.954, 8.238, 18.487], [7.338, 7.095, 15.432], [6.042, 10.034, 13.07], [3.642, 1.304, 14.672], [8.533, 7.129, 11.55], [10.403, 2.602, 15.47], [6.934, 5.501, 16.096], [1.963, 7.745, 15.907], [2.632, 8.202, 19.951], [6.171, 8.934, 16.267], [3.463, 5.286, 16.076], [2.655, 9.498, 17.935], [2.455, 1.081, 19.548], [9.022, 7.77, 15.078]]}, "structure_after_r2SCAN": {"cell_angstrom": [10.5, 10.5, 29.0], "elements": "Si Si Si O O Si O Si O O O O O Si O Si O Si O O O Si O O Si O O O O O Si Si Si O Si Si O Si O O O O Si O Si O O O O O Si Si O O O Si Si O O O Si O O Si O O O O O O O O Hf O O O Hf O O O O O O O O O O O Hf Hf O O O O Hf O Hf Hf Hf Hf Hf O O O O Hf O Hf O Hf Hf O O O O Hf O O Hf O Hf Hf Hf O O Hf Hf O Hf Hf O O O O Hf O O O O O O O O O O O O Al O O O Al O O Al Al Po Al O O Po O O O Al", "tags": "100000100111101010100010000011111100110000011010001111111110111101101000122212212212222111111221112121211212122211211122211221112212212111221221111111111111111111111", "positions_angstrom": [[3.834, 6.326, 12.232], [4.351, 6.326, 8.989], [2.448, 8.462, 8.141], [2.838, 4.144, 6.3], [7.627, 9.33, 5.443], [5.653, 1.527, 7.89], [5.12, 0.848, 9.231], [7.677, 0.293, 6.137], [6.146, 0.677, 6.571], [1.362, 5.14, 14.781], [10.321, 6.97, 13.724], [3.996, 6.221, 10.613], [4.774, 7.6, 12.699], [7.079, 5.138, 6.243], [8.464, 0.412, 12.153], [1.261, 4.443, 6.55], [0.508, 4.661, 12.434], [0.442, 7.311, 6.491], [4.875, 9.255, 10.692], [1.574, 8.473, 6.757], [0.241, 3.421, 5.749], [9.214, 2.897, 6.066], [9.3, 2.865, 11.821], [8.537, 1.519, 5.406], [8.112, 7.9, 6.073], [5.745, 7.101, 8.831], [7.882, 7.853, 7.694], [10.353, 6.924, 7.942], [9.837, 4.766, 10.005], [0.562, 0.866, 11.822], [0.869, 8.069, 10.641], [9.561, 1.331, 11.375], [4.434, 4.277, 14.536], [1.167, 6.488, 10.188], [7.291, 6.694, 8.683], [4.309, 4.074, 6.979], [7.288, 8.343, 11.888], [7.754, 9.697, 12.867], [3.362, 9.729, 8.488], [4.557, 2.524, 7.291], [8.149, 4.062, 5.681], [8.451, 0.153, 7.555], [8.473, 1.536, 8.423], [9.873, 8.127, 11.188], [4.035, 10.348, 9.803], [7.405, 5.312, 7.835], [1.294, 8.763, 9.257], [3.285, 7.091, 8.055], [7.002, 2.208, 8.493], [9.685, 7.836, 5.638], [5.62, 8.76, 12.008], [9.62, 4.445, 11.592], [7.95, 6.561, 10.049], [2.306, 6.528, 12.717], [8.575, 5.469, 12.26], [2.142, 5.96, 15.963], [1.997, 0.056, 11.935], [9.207, 1.184, 9.819], [3.054, 2.794, 17.587], [4.376, 4.826, 8.414], [0.96, 5.888, 13.386], [4.415, 5.109, 13.142], [2.849, 0.319, 13.282], [0.305, 5.669, 9.037], [0.984, 4.418, 8.17], [2.934, 0.58, 10.707], [1.746, 8.95, 11.739], [9.368, 2.627, 7.663], [6.236, 5.38, 17.364], [7.318, 6.586, 5.508], [1.026, 5.926, 5.913], [5.529, 4.662, 6.053], [1.64, 9.601, 19.242], [4.103, 6.197, 21.47], [6.59, 0.951, 23.229], [4.103, 9.696, 21.471], [6.824, 2.678, 19.22], [6.632, 6.197, 21.272], [1.385, 6.193, 21.293], [5.481, 4.429, 19.6], [6.589, 4.448, 23.226], [3.79, 0.943, 23.29], [5.43, 0.978, 19.581], [9.03, 7.945, 23.292], [1.344, 4.444, 23.249], [6.59, 7.953, 23.222], [9.359, 2.69, 21.478], [5.583, 2.54, 17.503], [6.836, 9.804, 19.136], [1.578, 9.46, 16.026], [8.873, 6.365, 18.44], [0.287, 4.342, 19.533], [5.625, 7.901, 19.549], [6.632, 9.704, 21.268], [2.642, 6.194, 22.872], [7.602, 0.322, 16.954], [1.929, 6.236, 19.255], [9.4, 4.42, 17.968], [10.477, 0.942, 21.772], [9.353, 0.814, 18.149], [7.883, 9.695, 22.857], [1.302, 5.613, 17.332], [1.386, 9.695, 21.292], [8.879, 9.449, 18.876], [2.838, 4.37, 19.487], [2.641, 2.692, 22.872], [8.247, 2.646, 17.687], [10.474, 4.442, 21.775], [7.978, 4.378, 19.435], [7.882, 6.195, 22.859], [2.641, 9.694, 22.873], [9.359, 9.693, 21.476], [0.373, 7.846, 19.293], [0.475, 0.449, 15.054], [6.634, 2.693, 21.27], [1.642, 2.732, 19.121], [7.331, 8.09, 17.715], [7.953, 1.037, 19.615], [7.882, 2.691, 22.858], [3.79, 7.944, 23.289], [5.221, 4.446, 21.753], [4.277, 4.42, 17.938], [6.922, 6.165, 19.067], [1.387, 2.688, 21.29], [4.105, 2.695, 21.474], [6.986, 1.983, 15.97], [4.048, 0.949, 17.742], [3.065, 0.497, 15.943], [5.22, 7.948, 21.751], [5.222, 0.946, 21.752], [8.521, 9.123, 14.118], [1.346, 7.946, 23.25], [9.028, 4.441, 23.29], [4.849, 7.651, 16.465], [10.475, 7.944, 21.774], [5.527, 1.027, 15.107], [10.713, 1.108, 19.663], [3.667, 6.318, 18.152], [1.346, 0.946, 23.249], [9.032, 0.941, 23.291], [0.537, 10.151, 17.586], [9.36, 6.194, 21.48], [3.789, 4.446, 23.287], [8.741, 4.71, 16.103], [10.003, 8.137, 16.335], [8.711, 2.075, 14.911], [3.69, 2.882, 14.344], [9.446, 7.995, 18.02], [5.313, 9.779, 17.723], [10.72, 2.58, 17.3], [6.013, 4.12, 15.047], [4.202, 8.057, 18.18], [7.516, 6.957, 15.172], [6.109, 9.962, 13.02], [3.843, 1.151, 14.486], [8.558, 7.053, 11.513], [10.651, 2.386, 15.149], [7.138, 5.343, 15.806], [2.168, 7.533, 15.62], [2.908, 8.03, 19.68], [6.384, 8.752, 16.02], [3.646, 5.095, 15.821], [2.866, 9.241, 17.623], [2.724, 0.895, 19.235], [9.191, 7.642, 14.863]]}, "run_times": ["melt and quench of 2 cells with the learned potential PET-MAD, 64 runs (165 atoms): 3,810 to 7,407 s each on 4 vCPUs (AMD EPYC).", "r²SCAN relaxation, 127 runs (165 atoms): 298 to 1,766 s each on 16 vCPUs (AMD EPYC, Intel Xeon).", "HSE06 single point, 4 runs (165 atoms): 636 to 881 s each on 16 vCPUs (AMD EPYC, Intel Xeon)."]}